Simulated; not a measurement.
{"formula": "Y3Ni2Ge4", "space_group": "C2/m", "property": "optical response and colour of a metal", "method": {"name": "r²SCAN", "program": "dft", "known_error": "In our tests on 21 metals, its reflectance near 633 nm missed the measured one by 4 percentage points in the median, but by 19 to 28 in copper, TiN and AuAl₂, and in an earlier test by 38 in VN."}, "notes": ["The spectrum is that of independent particles, without local fields or spin–orbit coupling. The free electrons' damping isn't calculated, but taken as 0.1 eV. The transitions between bands are smeared by 0.1 eV, and their lifetimes, which would smooth peaks and dips, are left out.", "A reflectance is a flat surface's at normal incidence, and the colour is that of its mirror reflection in daylight. They and ε are means over polarisations. The film is free-standing and has that mean ε, and the sunlight is AM1.5G. The sphere is far smaller than the wavelength, and a value for a range is a mean over photon energy.", "The lowest plasmon is taken as the first energy at which ε₁ rises through zero with an ε₂ under 2, or under 5 if that zero is sharp. The strongest peak of energy loss can lie far higher. Over 8 eV ε₁ often grazes zero, so the plasmon can be many eV wide, and another zero could have counted. Its energy hasn't been tested against measurement."], "values": {"unscreened_plasma_energy_of_free_electrons_eV": 2.97, "least_unscreened_plasma_energy_over_polarisations_eV": 2.12, "polarisation_of_plasmon_and_onset": "in the direction in which the crystal conducts best", "lowest_plasmon_eV": 15.88, "interband_onset_eV": null, "reflectance_percent": {"450 nm": 45, "550 nm": 43, "633 nm": 46, "650 nm": 47}, "permittivity_at_633_nm": {"ε1": 2.3, "ε2": 15}, "interband_ε2": {"0.5 eV": 50, "0.75 eV": 29, "1 eV": 26, "1.25 eV": 22, "1.5 eV": 20, "2 eV": 14, "3 eV": 15, "5 eV": 10}, "colour_CIELAB": {"L*": 72, "a*": 2, "b*": -1, "C*": 2}, "sunlight_absorbed_by_an_opaque_piece_percent": 49, "daylight_through_a_10_nm_film_percent": 31, "width_of_hyperbolic_range_eV": 0.0, "absorption_of_a_small_sphere_in_water_um2_per_um3": {"400 to 700 nm": 14, "700 to 1350 nm": 6.1}, "mean_interband_ε2_from_800_to_2500_nm": 28}, "structure": {"cell": {"a": 10.617, "b": 4.13, "c": 8.032, "beta": 106.61}, "sites": [["Y", "2a", 0, 0, 0], ["Y", "4i", 0.3757, 0, 0.3072], ["Ni", "4i", 0.3065, 0, 0.6292], ["Ge", "4i", 0.0922, 0, 0.3993], ["Ge", "4i", 0.2913, 0, 0.9226]], "relaxed_in": "r²SCAN", "starting_structure": "a calculated one from the Open Quantum Materials Database"}, "ground_state": {"method": "r²SCAN", "program": "dft", "energy_above_hull_meV_per_atom": 6, "magnetic_order": "none"}, "notes_on_the_results": {"notes": ["The free electrons' plasma energy is 2.97 eV (3.4 along b, 3.2 at 12° from a and 2.1 at 28° from c). The plasmon is given for light polarised in the direction in which the crystal conducts best. That polarisation's ε₁ first rises through zero at 1.44 eV, but with an ε₂ of 18 that is too damped to count as a plasmon. The lowest zero that is sharp, or has little loss, is the plasmon at 15.88 eV.", "For light polarised in the direction in which the crystal conducts best, the ε₂ of the transitions between bands is already over 1 at 0.3 eV, the lowest energy that is looked at, so no onset is given. A clear window, in which it stays under 1 just above the plasmon, is looked for only where the plasmon lies under 5 eV.", "At 633 nm, by axis, ε is −2.9 + 18i at 28° from a, 4.3 + 12i along b and 5.4 + 14i at 44° from c. Depending on the polarisation, the reflectance runs from 40 to 55%, a contrast of 15 points.", "The absorption of a small sphere of it in water has no strong, clear peak between 0.5 and 5 eV, but rises to 46 μm² per μm³ by 5 eV. The sphere's plasmon needs ε₁ near −3.5 and a small ε₂.", "From 3.31 eV to 5.32 eV, ε₁ is negative for one polarisation and positive for another, and that is the widest of several such stretches. But to count as hyperbolic it has to be larger in size than ε₂ in both, and no such range is 0.05 eV wide. Within that stretch it comes nearest at 5.04 eV, where ε is −2.0 + 10i at 26° from c and 2.0 + 11i at 43° from a."]}, "run_times": {"this_property": ["r²SCAN single point with independent-particle optics (9 atoms, 432 k-points, 75 empty bands, k·p interpolation between the k-points): 8.4 min on 16 vCPUs (AMD EPYC)."]}}